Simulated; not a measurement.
{"formula": "CuPdO2", "space_group": "Pmmm", "property": "plasma frequency and Fermi velocity", "method": {"name": "r²SCAN+U (U = 3 eV on Cu)", "program": "The DFT code and BoltzTraP2 26.3.1", "known_error": "In our tests on 28 metals, its plasma frequencies missed the measured ones by 13% in the median and were mostly too high, most of all in the magnets Fe and FeSn, at 1.7 and 2.6 times the measured."}, "notes": ["BoltzTraP2 interpolated the bands from 360 irreducible k-points. The sums over the Fermi surface are at 300 K, without spin–orbit coupling. The plasma frequency is Drude's, unscreened. All electrons are taken to have one mean free path λ, which isn't calculated. Correlations that make electrons heavier are left out.", "These figures depend on the U, and this method can leave a real Mott insulator metallic.", "These are the figures of the magnetic order that is given, and can change much with that order.", "The remaining notes are on the crystal's structure and ground state.", "r²SCAN+U can choose the wrong magnetic order, or give one to a crystal that really has none."], "caution": "Some of these results are doubtful; see the notes after them.", "structure": {"cell": {"a": 2.956, "b": 3.015, "c": 5.253}, "sites": [["Cu", "1a", 0, 0, 0], ["Pd", "1h", 0.5, 0.5, 0.5], ["O", "2s", 0.5, 0, 0.2409]], "relaxed_in": "r²SCAN+U (U = 3 eV on Cu)", "starting_structure": "a calculated one from the Open Quantum Materials Database"}, "values": {"plasma_frequency_eV": 1.42, "rms_fermi_velocity_1e5_m_per_s": 2.66, "resistivity_times_mean_free_path_1e-16_ohm_m2": 71.8, "lowest_plasma_frequency_eV": 1.32, "highest_plasma_frequency_eV": 1.56, "resistivity_times_mean_free_path_along_best_axis_1e-16_ohm_m2": 53.9, "resistivity_times_mean_free_path_along_worst_axis_1e-16_ohm_m2": 90.7}, "ground_state": {"method": "r²SCAN+U", "program": "dft", "energy_above_hull_meV_per_atom": 60, "magnetic_order": "antiferromagnetic"}, "notes_on_the_results": {"notes": ["The plasma frequency is 1.56 eV along a, 1.38 along c and 1.32 along b, with a root mean square of 1.42. On their own k-mesh, these sums have 0.13 states per eV and atom at the Fermi level.", "The resistivity times λ is 53.9 × 10⁻¹⁶ Ω m² along a, 81.9 along c and 90.7 along b, with a harmonic mean of 71.8.", "In this method it has few carriers, whose number rests on a slight overlap of the bands, so these figures are only rough.", "The remaining notes are on the crystal's structure and ground state.", "The crystal lies 60 meV per atom above another structure of this formula, one from the Materials Project in space group Pmna.", "The crystal comes out as a metal with its U, which suits insulators: a U favours moments, and an order of charges or orbitals that would open a gap can be missed."]}, "run_times": {"this_property": ["r²SCAN+U single point with band energies, 3 runs (8 atoms, 2,304 k-points, spin-polarised): from 26 s (bands at 360 k-points) to 43 s (bands at 320 k-points) on 16 vCPUs (Intel Xeon), summing to 1.7 min.", "BoltzTraP2, band interpolation and Boltzmann transport, 2 runs (8 atoms, 8 bands): 3 s (144 irreducible k-points) and 3 s (360 irreducible k-points) on 4 vCPUs (Intel Xeon).", "Together these used 27 vCPU-minutes."]}}